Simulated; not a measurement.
{"material": "amorphous SiO₂/largely crystalline HfO₂ with an oxide layer of 75% B and 25% La", "family": "dipole layers between amorphous silica and largely crystalline hafnia", "design": {"dopant": "B", "codopant": "La", "share": 25}, "added_cations_1e14_per_cm2": {"B": 5.44, "La": 1.81}, "method": "Learned potentials made this structure. NEP89 quenched the two films, and PET-MAD relaxed them, and then, with every mass set to 25 u, melted the middle of the stack at 5000 K, held it at 3200 K for 4.5 ps, cooled it to 1400 K in 9 ps and then to 100 K, and relaxed it. r²SCAN at 500 eV (PAW, Γ point, dipole correction) then relaxed it for up to 12 steps, towards 0.12 eV/Å. Atoms tagged 0 stayed where the potentials put them, and those tagged 2 moved as one body. The undoped stacks' and crystalline oxides' values were calculated beforehand in the DFT code, with the same PAW files. A threshold shift is the vacuum step of a blank, which is the same stack with a layer of HfO₂, less this stack's.", "check_against_measurements": "This method missed its check: for six elements, differences between mean shifts were 0.32 V off, where 0.25 was allowed and predicting no change gives 0.44. That supports a large change's direction, and not its size. The other quantities are unchecked.", "limits": "There is no silicon channel, gate metal or fixed charge, and the layer was put at the interface by hand. The potentials have no explicit long-range electrostatics. PET-MAD's energies favour large dipoles more than r²SCAN's do, so it probably exaggerates differences between layers. The slab's free faces can set its gap. The melt's height is fixed by an assumed volume for each oxide, which the added thickness mostly repeats.", "note": "This is one small glass. Its step scatters from glass to glass by 0.6 to 1.2 V, depending on the layer, so only the mean of many is a prediction. A state's shares are as the DFT code divides it among the atoms, and another division would give other shares.", "zero_of_the_shifts": "The blank only adds HfO₂ to HfO₂, which should shift nothing, yet its vacuum step lies 0.26 ± 0.05 V from that of the stack with no layer, for an unknown cause. So the zero of these shifts is unsure by about that much, and those from the blank were mostly more negative than the measured ones.", "threshold_shift_of_all_cells_V": {"mean": -0.348, "standard_error": 0.078, "cells": 126, "mean_from_the_stack_with_no_layer": -0.085}, "r2SCAN": {"vacuum_step_hafnia_less_silica_eV": -0.97, "slab_gap_eV": 3.978, "highest_filled_state_shares": {"Si": 0.0, "O": 0.94, "Hf": 0.06, "La": 0.0, "B": 0.0}, "lowest_empty_state_shares": {"Si": 0.0, "O": 0.39, "Hf": 0.6, "La": 0.0, "B": 0.0}, "threshold_shift_V": -1.122, "largest_force_left_eV_per_angstrom": 0.19, "dopants": {"B": {"effective_coordination_number": 3.11, "oxygen_bond_angstrom": 1.393, "share_of_its_oxygens_on_Si": 0.12, "share_of_its_oxygens_on_Hf": 0.76}, "La": {"effective_coordination_number": 6.33, "oxygen_bond_angstrom": 2.507, "share_of_its_oxygens_on_Si": 0.27, "share_of_its_oxygens_on_Hf": 0.8}}, "Si_O_Si_bridges": 45, "oxygens_on_one_Si": 6, "O_O_bonds": 0}, "structure_from_the_learned_potentials": {"cell_angstrom": [10.5, 10.5, 29.0], "elements": "Si O Si Si Si O O O O Si O O Si O O O O O Si O O Si O O Si Si O Si O Si O O O O Si O O Si O Si O O O Si Si O Si Si Si O Si O O O Si O O O O O O O O Si O O O O O Si O O O Hf Hf Hf Hf Hf Hf O Hf O Hf O O O O O Hf Hf O O O O Hf O O O Hf O O O O O Hf O O O O Hf Hf Hf Hf O O O O O O O O Hf O Hf O O O Hf O O O O Hf O O O O Hf O Hf O O Hf O O O O La O B B O B O O O B O La O O B O B", "tags": "11110110001110111110001100100110001001000111100100111100011001000011011112122121111121212221122221111212121121221211221111211221112211222222122211111111111111111111", "positions_angstrom": [[8.676, 8.55, 12.102], [8.945, 9.762, 13.124], [6.027, 7.376, 11.638], [2.175, 7.068, 9.496], [8.864, 7.868, 6.452], [9.526, 2.056, 12.521], [1.241, 5.777, 9.72], [5.533, 2.681, 6.79], [7.373, 4.471, 6.15], [2.384, 2.802, 9.005], [2.709, 0.937, 14.794], [9.634, 4.06, 10.197], [6.205, 4.451, 11.436], [10.433, 10.126, 8.68], [4.136, 9.77, 10.398], [8.734, 1.31, 9.949], [8.713, 8.541, 10.458], [3.056, 1.514, 9.702], [7.845, 7.53, 9.486], [9.747, 3.645, 5.501], [7.304, 3.575, 8.594], [9.928, 2.061, 5.881], [7.515, 3.496, 11.156], [10.416, 8.254, 17.83], [4.35, 5.27, 8.91], [6.373, 3.944, 7.3], [2.219, 7.983, 10.827], [0.784, 9.171, 7.668], [3.167, 4.187, 8.79], [0.116, 6.256, 13.022], [0.664, 5.062, 12.074], [6.188, 0.344, 5.771], [8.029, 0.079, 7.616], [1.421, 7.861, 8.354], [0.617, 4.542, 10.554], [2.064, 2.247, 7.542], [4.922, 0.519, 8.123], [5.573, 1.882, 11.981], [10.311, 8.581, 6.531], [8.949, 4.845, 6.282], [3.718, 6.763, 8.989], [9.499, 7.209, 12.423], [7.033, 8.401, 12.46], [8.536, 4.53, 9.139], [4.406, 0.67, 9.634], [1.906, 10.106, 6.985], [2.13, 1.106, 6.408], [8.369, 2.03, 11.432], [5.07, 1.144, 6.623], [5.334, 5.141, 7.641], [3.413, 8.825, 11.509], [4.523, 7.746, 12.015], [5.492, 1.59, 10.392], [8.049, 5.949, 9.74], [7.746, 10.481, 6.01], [3.649, 1.097, 5.825], [9.071, 6.394, 5.777], [5.251, 4.862, 10.192], [0.254, 3.567, 15.548], [9.815, 1.931, 7.51], [0.899, 1.515, 5.41], [4.386, 1.168, 12.738], [9.45, 4.824, 7.839], [9.256, 0.728, 8.449], [8.181, 7.773, 7.937], [7.981, 8.925, 5.571], [1.398, 7.147, 13.515], [7.067, 1.259, 12.299], [8.751, 1.072, 5.293], [3.673, 0.15, 13.769], [6.322, 7.7, 10.062], [1.37, 3.175, 10.191], [9.002, 6.401, 19.907], [7.055, 9.024, 23.278], [3.443, 7.308, 19.476], [8.805, 6.44, 22.179], [5.302, 1.188, 22.176], [3.584, 3.603, 19.857], [5.302, 6.438, 22.18], [5.033, 5.118, 16.488], [7.219, 10.411, 19.525], [5.54, 1.751, 16.194], [0.096, 8.604, 19.785], [3.508, 10.357, 17.333], [1.801, 10.319, 23.647], [10.412, 10.402, 18.606], [0.058, 5.032, 21.699], [8.63, 1.327, 20.035], [0.054, 9.027, 23.278], [1.802, 6.438, 22.183], [0.05, 10.281, 21.694], [6.961, 4.182, 17.591], [1.812, 1.071, 20.141], [3.551, 10.276, 21.692], [0.054, 3.775, 23.28], [7.054, 2.302, 21.888], [1.801, 2.625, 23.704], [5.405, 6.66, 20.121], [7.273, 3.084, 19.162], [4.63, 8.877, 19.189], [0.615, 2.302, 17.479], [8.805, 7.876, 23.705], [1.681, 5.385, 15.06], [5.302, 10.317, 23.649], [7.202, 7.328, 19.361], [0.054, 7.557, 21.888], [0.904, 4.82, 17.529], [3.465, 5.206, 18.777], [8.801, 10.318, 23.653], [3.512, 0.036, 19.395], [8.804, 1.189, 22.178], [3.554, 9.025, 23.277], [0.179, 5.081, 19.422], [1.803, 7.878, 23.707], [7.647, 0.937, 15.475], [7.23, 1.416, 17.852], [7.055, 10.275, 21.693], [3.552, 7.551, 21.891], [2.117, 8.981, 19.744], [4.956, 9.919, 14.468], [1.465, 6.601, 20.057], [7.036, 9.933, 14.172], [0.053, 2.309, 21.885], [3.615, 1.675, 16.582], [5.433, 0.776, 20.062], [7.054, 7.551, 21.889], [8.8, 5.067, 23.65], [3.103, 5.474, 16.745], [9.268, 3.626, 19.324], [5.562, 3.556, 19.961], [5.303, 2.625, 23.702], [3.55, 5.024, 21.697], [0.144, 1.896, 19.341], [6.936, 8.981, 18.197], [7.051, 5.025, 21.694], [3.552, 2.302, 21.889], [5.301, 5.066, 23.652], [3.552, 3.773, 23.28], [8.805, 2.626, 23.706], [1.8, 1.19, 22.175], [3.633, 2.082, 18.573], [5.304, 7.876, 23.703], [7.054, 3.773, 23.278], [1.803, 5.068, 23.659], [8.541, 8.908, 20.093], [2.514, 3.419, 16.507], [6.57, 6.5, 17.629], [10.245, 1.196, 14.665], [7.032, 8.563, 15.374], [0.412, 4.78, 14.979], [6.179, 5.246, 17.228], [3.341, 6.929, 15.036], [1.069, 3.497, 16.86], [3.165, 7.329, 17.531], [10.34, 10.099, 16.192], [2.845, 9.641, 12.782], [6.817, 1.394, 16.498], [5.361, 3.444, 12.382], [5.063, 8.483, 16.623], [6.479, 5.894, 12.131], [9.967, 5.426, 14.267], [2.191, 6.603, 14.483], [1.427, 3.579, 19.892], [10.384, 9.587, 17.43]]}, "structure_after_r2SCAN": {"cell_angstrom": [10.5, 10.5, 29.0], "elements": "Si O Si Si Si O O O O Si O O Si O O O O O Si O O Si O O Si Si O Si O Si O O O O Si O O Si O Si O O O Si Si O Si Si Si O Si O O O Si O O O O O O O O Si O O O O O Si O O O Hf Hf Hf Hf Hf Hf O Hf O Hf O O O O O Hf Hf O O O O Hf O O O Hf O O O O O Hf O O O O Hf Hf Hf Hf O O O O O O O O Hf O Hf O O O Hf O O O O Hf O O O O Hf O Hf O O Hf O O O O La O B B O B O O O B O La O O B O B", "tags": "11110110001110111110001100100110001001000111100100111100011001000011011112122121111121212221122221111212121121221211221111211221112211222222122211111111111111111111", "positions_angstrom": [[8.821, 8.358, 12.182], [9.057, 9.655, 13.094], [6.109, 7.314, 11.633], [2.15, 7.005, 9.462], [8.864, 7.868, 6.452], [9.618, 1.954, 12.473], [1.203, 5.721, 9.636], [5.533, 2.681, 6.79], [7.373, 4.471, 6.15], [2.384, 2.802, 9.005], [2.836, 0.515, 14.8], [9.618, 4.071, 10.224], [6.2, 4.365, 11.424], [10.433, 10.126, 8.68], [4.056, 9.674, 10.269], [8.728, 1.281, 9.932], [8.894, 8.3, 10.537], [3.106, 1.548, 9.717], [7.913, 7.485, 9.497], [9.747, 3.645, 5.501], [7.304, 3.575, 8.594], [9.928, 2.061, 5.881], [7.514, 3.412, 11.159], [10.78, 7.592, 17.643], [4.35, 5.27, 8.91], [6.373, 3.944, 7.3], [2.202, 7.835, 10.84], [0.784, 9.171, 7.668], [3.167, 4.187, 8.79], [0.328, 6.086, 13.164], [0.781, 5.009, 12.043], [6.188, 0.344, 5.771], [8.029, 0.079, 7.616], [1.421, 7.861, 8.354], [0.619, 4.509, 10.536], [2.064, 2.247, 7.542], [4.922, 0.519, 8.123], [5.617, 1.777, 12.012], [10.311, 8.581, 6.531], [8.949, 4.845, 6.282], [3.718, 6.763, 8.989], [9.69, 7.096, 12.678], [7.165, 8.25, 12.496], [8.542, 4.501, 9.135], [4.398, 0.62, 9.63], [1.906, 10.106, 6.985], [2.13, 1.106, 6.408], [8.421, 1.965, 11.456], [5.07, 1.144, 6.623], [5.334, 5.141, 7.641], [3.434, 8.699, 11.406], [4.588, 7.687, 11.932], [5.534, 1.417, 10.44], [7.998, 5.897, 9.707], [7.746, 10.481, 6.01], [3.649, 1.097, 5.825], [9.071, 6.394, 5.777], [5.24, 4.82, 10.19], [0.607, 3.069, 15.35], [9.815, 1.931, 7.51], [0.899, 1.515, 5.41], [4.466, 1.046, 12.817], [9.45, 4.824, 7.839], [9.256, 0.728, 8.449], [8.181, 7.773, 7.937], [7.981, 8.925, 5.571], [1.703, 6.842, 13.645], [7.122, 1.192, 12.349], [8.751, 1.072, 5.293], [3.785, -0.138, 13.684], [6.411, 7.735, 10.079], [1.332, 3.132, 10.154], [9.374, 5.705, 19.72], [7.434, 8.288, 23.088], [3.794, 6.592, 19.268], [9.184, 5.704, 21.989], [5.682, 0.452, 21.987], [3.915, 2.92, 19.709], [5.682, 5.702, 21.99], [5.427, 4.297, 16.325], [7.604, 9.716, 19.343], [5.951, 0.999, 16.023], [0.462, 7.919, 19.604], [3.795, 9.734, 17.137], [2.181, 9.583, 23.458], [10.783, 9.734, 18.429], [0.437, 4.295, 21.51], [9.025, 0.616, 19.887], [0.433, 8.291, 23.089], [2.182, 5.702, 21.994], [0.43, 9.545, 21.505], [7.287, 3.549, 17.666], [2.173, 0.381, 19.945], [3.931, 9.54, 21.503], [0.433, 3.039, 23.091], [7.434, 1.565, 21.699], [2.18, 1.889, 23.514], [5.789, 5.989, 19.919], [7.622, 2.416, 19.211], [4.919, 8.168, 18.874], [0.877, 1.698, 17.249], [9.184, 7.14, 23.516], [2.076, 4.841, 14.874], [5.682, 9.581, 23.46], [7.572, 6.62, 19.122], [0.434, 6.821, 21.699], [1.244, 4.194, 17.363], [3.881, 4.498, 18.581], [9.181, 9.581, 23.464], [3.858, -0.673, 19.213], [9.184, 0.453, 21.989], [3.933, 8.288, 23.087], [0.524, 4.4, 19.243], [2.183, 7.142, 23.518], [8.181, 0.718, 15.425], [7.586, 0.827, 17.796], [7.435, 9.538, 21.503], [3.932, 6.815, 21.702], [2.477, 8.27, 19.587], [5.057, 9.54, 14.258], [1.852, 5.867, 19.882], [7.15, 9.9, 14.137], [0.432, 1.573, 21.696], [3.989, 1.065, 16.475], [5.796, 0.019, 19.88], [7.434, 6.815, 21.7], [9.18, 4.331, 23.461], [3.519, 4.775, 16.547], [9.637, 2.933, 19.236], [5.864, 2.814, 19.953], [5.683, 1.889, 23.513], [3.929, 4.288, 21.507], [0.501, 1.218, 19.143], [7.25, 8.292, 18.054], [7.43, 4.289, 21.505], [3.932, 1.566, 21.7], [5.681, 4.33, 23.463], [3.931, 3.037, 23.091], [9.184, 1.89, 23.516], [2.18, 0.454, 21.985], [4.024, 1.397, 18.43], [5.683, 7.14, 23.514], [7.433, 3.037, 23.089], [2.183, 4.332, 23.47], [8.912, 8.201, 19.889], [2.847, 2.782, 16.375], [6.897, 5.847, 17.362], [10.55, 0.716, 14.627], [7.267, 8.513, 15.306], [0.76, 4.329, 14.88], [6.532, 4.546, 17.104], [3.812, 6.314, 14.847], [1.39, 2.903, 16.671], [3.456, 6.609, 17.333], [10.693, 9.465, 16.018], [2.856, 9.52, 12.66], [7.26, 0.9, 16.443], [5.346, 3.346, 12.352], [5.321, 7.906, 16.406], [6.499, 5.81, 12.109], [10.285, 5.118, 14.365], [2.583, 6.108, 14.401], [1.786, 2.884, 19.68], [10.75, 8.928, 17.24]]}, "run_times": ["melt and quench of 2 cells with the learned potential PET-MAD, 64 runs (164 atoms): 2,804 to 8,060 s each on 4 vCPUs (AMD EPYC, Intel Xeon).", "r²SCAN relaxation, 128 runs (164 atoms): 140 to 1,223 s each on 16 vCPUs (AMD EPYC, Intel Xeon).", "HSE06 single point, 4 runs (164 atoms): 433 to 554 s each on 16 vCPUs (AMD EPYC)."]}